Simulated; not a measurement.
{"series": "Ir(C2H4)(CO)3*, on the clean faces of conductors", "what_changes": "the face", "about": "These values are gathered from the members' own records, and the series may have further members that aren't given here. A pair of members is compared in the methods that have both. The methods disagree on it if two put it in opposite orders, each by more than any stated margin, and it's otherwise too close to tell if one is within that margin. Signs are counted likewise. A percentage is null where the mean size is within the margin. Agreement between methods doesn't show that they're right.", "quantities": [{"quantity": "the energy of Ir(solid) + 5 CH4(g) + 3 H2O(g) → Ir(C2H4)(CO)3* + 11 H2(g), in eV", "methods_and_checks": ["Plane-wave PAW DFT. rev-vdW-DF2 made the structures and vibrations, from starts that learned potentials proposed, and r²SCAN+rVV10, optB88-vdW and RPBE are single points on those structures. optB88-vdW is close kin to rev-vdW-DF2, so their agreement shows little, and RPBE has no dispersion, so it binds large fragments too weakly. A star marks what is adsorbed. Each fragment is alone in its cell on a clean face, where a film that grows is crowded and rough. Energies are electronic, with no zero-point energy unless they say so. Against 9 binding energies of H, O and small molecules on Ru, Rh and Ir, derived from measurements, the mean absolute error was 0.33 eV (29% of the mean size) in rev-vdW-DF2, 0.49 (43%) in r²SCAN+rVV10, 0.33 (29%) in optB88-vdW and 0.29 (25%) in RPBE. In rev-vdW-DF2, all of them were too strong. RPBE's error is mostly that of NH₃ and two alkanes, which it binds too weakly or not at all. In rev-vdW-DF2, 7 differences between them of over 0.2 eV (0.61 on average) were 25% off, and 100% had the right sign. So rev-vdW-DF2 missed our pass mark (0.2 eV and 25%, with differences under 50% off and 85% right in sign). Trends between faces are barely tested. No measured case had a halogen, a precursor or a large ligand, or was on Mo or a compound. In all 26 whole reactions that were checked against tabulated enthalpies (of metal halides, carbonyls and RuO₄), all four methods put the way from the gaseous precursor to the film too far uphill, by a mean 1.6 to 1.9 eV a molecule (47% to 57% of the mean size). Their spread doesn't show this error, and how it's shared among the steps is unknown."], "members": [{"member": "Ir(111)", "note": "It has a ligand that touches its Ir only by another atom than the usual C, which is 2.73 Å away. In DFT 1 of its 5 starts didn't stay whole, and the lowest of those became Ir(C2H4)(CO)2* + CO*, so this minimum may be a high and short-lived one, whose energy is no guide to how strongly the face binds it.", "rev-vdW-DF2": 4.68, "r²SCAN+rVV10": 5.11, "optB88-vdW": 4.49, "RPBE": 6.68}, {"member": "IrAl(110)", "rev-vdW-DF2": 5.16, "r²SCAN+rVV10": 5.79, "optB88-vdW": 4.91, "RPBE": 6.85}], "agreement": {"margin": 0.05, "all methods but RPBE": {"on_each_member's_sign": {"agree": 2, "disagree": 0}, "on_each_pair's_order": {"agree": 1, "disagree": 0}}, "all methods": {"on_each_member's_sign": {"agree": 2, "disagree": 0}, "on_each_pair's_order": {"agree": 1, "disagree": 0}}, "r²SCAN+rVV10 against rev-vdW-DF2": {"on_each_member's_sign": {"agree": 2, "disagree": 0}, "on_each_pair's_order": {"agree": 1, "disagree": 0}, "mean_difference": 0.53, "mean_absolute_difference_as_percent_of_the_mean_size": 10.8, "mean_absolute_difference_in_changes_between_members_as_percent_of_their_mean_size": 41.7}, "optB88-vdW against rev-vdW-DF2": {"on_each_member's_sign": {"agree": 2, "disagree": 0}, "on_each_pair's_order": {"agree": 1, "disagree": 0}, "mean_difference": -0.22, "mean_absolute_difference_as_percent_of_the_mean_size": 4.5, "mean_absolute_difference_in_changes_between_members_as_percent_of_their_mean_size": 12.5}, "RPBE against rev-vdW-DF2": {"on_each_member's_sign": {"agree": 2, "disagree": 0}, "on_each_pair's_order": {"agree": 1, "disagree": 0}, "mean_difference": 1.84, "mean_absolute_difference_as_percent_of_the_mean_size": 37.5, "mean_absolute_difference_in_changes_between_members_as_percent_of_their_mean_size": 64.6}}}]}